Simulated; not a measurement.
{"property": "migration barrier of a dopant or an impurity", "host": "HfO2", "host_structure": "monoclinic", "guest": "Au", "defect": "interstitial Au", "charge": 3, "unpaired_electrons": 0, "choice_of_charge": "A rough first look in r²SCAN tried the charges +3, +1 and −1. This one was taken as the lowest of those over part of the gap. It needn't be the stable one at a given Fermi level.", "definition": "The highest point of the lowest path that was found on which the guest can travel without end in at least one direction, counted from the defect's lowest form (a form is a relaxed local minimum), at a fixed charge and spin. As for diffusion in equilibrium, the path needn't pass through that form, though a guest that starts there has to get out of it first. The guest may take a host atom's site while that atom stays beside it (within 3.3 Å for the lowest form, unless the path has a lower one, and about 4.7 Å on the way, or 0.3 Å more in the larger cell). It leaves out the energy to form the defect, and any trapping at others.", "method": "Plane-wave PAW DFT in our DFT code, on the host's r²SCAN lattice, with the supercell fixed and all atoms free. Forms were relaxed from many starts and joined by climbing-image elastic bands, in r²SCAN at 420 eV, in 96 sites with one mean-value k-point. The search then went on from its low forms and hops in 240 sites with the Γ point. In all it took 196 relaxations and 174 bands in r²SCAN. r²SCAN's barrier is from single points on the deciding structures, at 520 eV with one mean-value k-point. HSE06's adds to each of those the change from r²SCAN to HSE06 in the 96-site cell, where both relaxed the forms and the bands. HSE06 had no search of its own. The barrier has no spin polarisation. Single points at 420 eV, with the searches' k-points, then tested the lowest form and the highest saddle against r²SCAN's triplet and, if that lay under 2.5 eV above, against a start with opposite spins. Warnings about magnetism can come from those. A charged cell has a uniform background, and no correction, which would nearly cancel in a barrier. There is no zero-point, thermal, spin–orbit or added dispersion term.", "known_errors": "Against measured barriers of interstitials, r²SCAN missed 13 in covalent semiconductors, mostly silicon, by 0.11 eV on average (at worst 0.75 too low); 5 of H, Li and He in TiO₂, SnO₂ and In₂O₃ by 0.42 eV on average (at worst 1.15 too low); and 10 loosely measured ones, most in nitrides, by 0.43 eV on average (at worst 1.15 too low). HSE06 did about as well. None was of a halogen or in HfO₂, ZrO₂ or Al₂O₃, and a measured barrier can include trapping or be along a harder direction. The search can miss a lower form or path. A second one, with other random starts and twice the effort, moved 3 of 97 barriers by over 0.1 eV. VASP, on the same structures, came within 0.02 eV of 18 r²SCAN barriers of closed-shell defects in hosts with a gap, on average, and 0.11 at worst.", "migration_barrier_eV": {"r2SCAN": 3.82, "HSE06": 3.87}, "r2SCAN_barrier_is_for_travel": "in all three dimensions, to within about 0.05 eV", "directions": {"about": "These are r²SCAN's as relaxed, and those by extent count from form A. Directions and planes are in the conventional cell, and stand for their equivalents, which together may span more dimensions than one path does. All but the lowest had a lighter search, and so are upper bounds.", "r2SCAN_barriers_by_extent_of_travel_eV": {"along [1 0 1]": 3.83, "in all three dimensions": 3.86}}, "path": {"about": "Structures and energies here are r²SCAN's as relaxed, before the final single points, and energies count from form A. A letter stands for all of a form's copies by symmetry, and a hop may be taken either way. Up to five of the lowest forms are listed, with those on the path. Other atoms than those named may lie well off their sites.", "forms": {"A": {"r2SCAN_energy_eV": 0.0, "is": "Au between the sites. Nearest to the guest are 4 O at 1.98 Å."}, "B": {"r2SCAN_energy_eV": 1.83, "is": "Au between the sites. Nearest to the guest are 4 O at 1.92 to 2.07 Å."}, "C": {"r2SCAN_energy_eV": 1.84, "is": "Au between the sites. Nearest to the guest are 4 O at 1.96 to 2.09 Å."}, "D": {"r2SCAN_energy_eV": 1.96, "is": "Au between the sites. Nearest to the guest are 4 O at 1.96 to 2.01 Å."}, "E": {"r2SCAN_energy_eV": 2.02, "is": "Au between the sites. Nearest to the guest are 4 O at 1.94 to 2.09 Å and 1 O at 2.32 Å."}, "F": {"r2SCAN_energy_eV": 2.49, "is": "Au between the sites. Nearest to the guest are 4 O at 1.92 to 2.05 Å."}, "G": {"r2SCAN_energy_eV": 3.21, "is": "Au between the sites. Nearest to the guest are 4 O at 1.93 to 2.01 Å."}}, "hops": [{"hop": 1, "between": ["A", "C"], "largest_moves": "Au by 1.2 Å", "r2SCAN_energies_along_it_eV": [0.0, 0.77, 2.04, 1.94, 1.84]}, {"hop": 2, "between": ["C", "G"], "largest_moves": "Au by 1.0 Å", "r2SCAN_energies_along_it_eV": [1.84, 2.09, 2.87, 3.43, 3.21]}, {"hop": 3, "between": ["G", "B"], "largest_moves": "Hf by 1.1 Å and Au by 0.5 Å", "r2SCAN_energies_along_it_eV": [3.21, 3.26, 2.79, 2.04, 1.83]}, {"hop": 4, "between": ["F", "B"], "largest_moves": "Au by 1.3 Å and Hf by 1.3 Å", "r2SCAN_energies_along_it_eV": [2.49, 2.89, 2.94, 3.02, 3.83, 2.68, 2.19, 1.83], "is_the_highest": true, "its_moments_or_occupations_change_on_the_way": true}], "a_sequence_of_hops_that_repeats": [1, 2, 3, 4, 4, 3, 2, 1], "at_the_highest_saddle": "Nearest to the guest are 3 O at 1.90 to 1.97 Å.", "in_HSE06": "Its value is from another path than this one, which comes close in r²SCAN."}, "r2SCAN_as_relaxed_by_sites_in_the_supercell_eV": {"96": 3.95, "240": 3.83, "96, for the larger cell's form and saddle": 3.96}, "structures": {"about": "The cells are the host's r²SCAN ones. The atoms are those within 4.5 Å of the guest, in Å from it, as r²SCAN relaxed them. The saddle needn't lie beside the lowest form.", "space_group": "P2_1/c (14)", "conventional_cell_ang": [[5.114, 0.0, 0.0], [0.0, 5.182, 0.0], [-0.871, 0.0, 5.223]], "supercell_ang": [[-3.373, 10.363, -10.446], [3.373, 10.363, 10.446], [14.471, 0.0, 5.223]], "lowest_form": ["Au 0.00 0.00 0.00", "O -0.06 0.90 1.76", "O 0.07 -0.90 -1.76", "O 0.51 1.71 -0.86", "O -0.51 -1.71 0.86", "Hf 2.01 0.21 -1.72", "Hf -2.01 -0.21 1.72", "O -2.39 1.27 0.18", "O 2.39 -1.27 -0.17", "Hf -1.32 -2.51 -1.10", "Hf 1.32 2.51 1.10", "O -2.82 -1.27 -0.05", "O 2.82 1.27 0.05", "O -1.84 1.32 -2.45", "Hf -1.31 2.87 -1.09", "Hf 1.31 -2.86 1.10", "O 1.85 -1.32 2.45", "O 0.47 -3.44 -0.80", "O -0.47 3.44 0.80", "O 0.99 0.86 -3.42", "O -0.99 -0.86 3.42", "O -2.30 -1.35 -2.68", "O 2.30 1.35 2.68", "Hf -3.48 0.22 -1.50", "Hf 3.48 -0.22 1.50", "Hf -0.80 -0.18 -3.72", "Hf 0.80 0.18 3.72", "O 2.83 -1.32 -2.80", "O -2.83 1.32 2.80", "O -3.38 -1.39 2.58", "O 3.38 1.39 -2.58"], "highest_saddle": ["Au 0.00 0.00 0.00", "O -0.13 1.88 -0.24", "O 1.31 -1.16 0.85", "O -1.14 -1.60 0.07", "O 2.34 0.70 -0.88", "Hf -2.42 0.07 1.27", "Hf 1.34 -0.05 -2.45", "O -2.70 0.75 -0.68", "O 1.75 1.59 1.75", "O -0.19 1.24 -2.70", "O -1.05 1.18 2.64", "Hf 0.00 -2.63 1.62", "O 1.68 -1.91 -1.85", "O -0.52 -1.30 -2.86", "Hf 3.05 0.15 1.08", "Hf 0.06 2.86 1.58", "O -1.55 -1.36 2.57", "Hf -1.75 2.37 -1.61", "Hf -1.70 -2.90 -1.59", "O 0.77 -1.85 3.44", "O -0.58 -3.99 0.08", "O -1.20 3.91 -0.15", "Hf -0.39 -0.30 4.13", "O -3.40 1.68 1.82", "O -4.02 -0.94 0.84", "O -3.38 -1.75 -1.82", "O 1.68 3.41 -1.89", "O 4.04 -1.42 -0.14", "O 1.77 -3.58 1.79", "O 2.50 1.47 -3.36", "Hf 3.42 2.38 -1.55", "Hf -1.37 0.13 -4.23"]}, "warnings_in_any_run_including_those_set_aside": {"cutoff_below_recommended": "The cutoff of 420 eV is below the recommended 500 eV.", "changed_orbitals": "An atom's p, d or f electrons moved to other orbitals or atoms between two SCF runs.", "neb_electronic_states": "The barrier may be based on energies from two different electronic states.", "neb_end_point": "The last end point is at least 3.607 eV higher than another geometry on the same side of the energy maximum, so the barrier from this end point is underestimated.", "lost_moment": "An atom or the cell lost its initial magnetic moment."}, "run_times": ["a first look at one charge, with several r²SCAN relaxations side by side, in our DFT code (97 atoms): 613 s on 16 vCPUs (AMD EPYC).", "a stretch of the search, which is many r²SCAN relaxations and elastic bands, in our DFT code, 8 runs (97 to 241 atoms): 5,648 to 6,716 s each on 16 vCPUs (AMD EPYC).", "r²SCAN single point, in our DFT code, 2 runs (97 atoms): 31 to 32 s each on 16 vCPUs (AMD EPYC).", "r²SCAN single point, at the higher cutoff and on the finer mesh, in our DFT code, 4 runs (241 atoms): 165 to 178 s each on 16 vCPUs (AMD EPYC).", "relaxations in r²SCAN and then in HSE06, in our DFT code (97 atoms): 152 s on 16 vCPUs (AMD EPYC).", "elastic bands in r²SCAN and then in HSE06, with their ends' relaxations, in our DFT code, 3 runs (97 atoms): 894 to 1,170 s each on 16 vCPUs (AMD EPYC).", "HSE06 single point, in our DFT code (97 atoms): 125 s on 16 vCPUs (AMD EPYC).", "r²SCAN single points that test a closed shell against spin-polarised states, in our DFT code (241 atoms): 438 s on 16 vCPUs (AMD EPYC).", "r²SCAN and HSE06 single points that test a closed shell against spin-polarised states, in our DFT code, 2 runs (97 atoms): 362 to 450 s each on 16 vCPUs (AMD EPYC)."]}